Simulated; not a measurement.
{"property": "formation energy and charge levels of a defect in a 2D semiconductor or insulator", "host": "monolayer WS₂ (2H)", "formula": "WS2", "defect": "an adatom of Mo", "symbol": "Mo_ad", "series": ["Adatoms on monolayer WS₂, with what is put in changing", "Monolayers with Mo as an adatom, with the host changing"], "method": "Plane-wave PAW DFT in our DFT code, on a free-standing monolayer that repeats only in its plane, with no symmetry and no vibrations. r²SCAN+rVV10 made 133 rough relaxations in a cell of 48 sites at one k-point, from different sites, remade bonds, random moves and net spins, and from the lowest neutral shapes among 120 relaxations in the learned potential PET-MAD and in another. r²SCAN+rVV10 relaxed the lowest few at each charge in the main cell of 108 sites at Γ, and HSE06, which has no dispersion here, relaxed the lowest few of those, and each charge's shape at the next. r²SCAN+rVV10 also tried HSE06's lowest. rev-vdW-DF2 relaxed only r²SCAN+rVV10's lowest, or failing that HSE06's. Each of these three functionals has its own lattice, which is held. Forces were brought under 0.025 eV/Å. The charges from −2 to +2 were tried. The screened hybrid is a single point on HSE06's structure. It is r²SCAN with a share of exact exchange that follows the sheet's calculated screening, from 7% at short range to 100% at long range. Spin–orbit coupling is only in the values that name it, which are single points with any moment along the normal. Each listed charge's lowest state in the main cell was tested by our DFT code's search for lower electronic states. A charged cell is corrected to a lone defect by our own form of the dielectric-slab correction (after Komsa and others, Phys. Rev. X 4, 031044), with r²SCAN+rVV10's static polarisabilities and the far atoms' potentials.", "lab_check_and_known_error": "This kind missed its lab check for levels, sites and ionisation energies, and passed it for the type of doping. The levels were measured by tunnelling in Mo and W dichalcogenides on substrates, while these sheets are free, and are themselves uncertain by 0.1 to 0.35 eV. With spin–orbit shifts added, HSE06's one-electron levels missed 21 measured depths by 0.30 eV on average (14% of the gap, against a mark of 10%), mostly by being shallower, and ordered 87% of clearly different pairs rightly. Its charge transition levels missed 12 by 0.29 eV (15%), the screened hybrid's by 0.27 (14%), and both ordered only 55% rightly. HSE06 had the measured type of doping in 24 of 26 cases, and the site, shape or spin in 10 of 14, some of them measured on thicker crystals, and two hosts' ionisation energies missed by 3% on average. Before doubtful measurements were set aside those were 25 of 29, 10 of 15 and, for three hosts, 6%. No formation energy was checked against a measurement. In r²SCAN+rVV10, and mostly in Mo and W dichalcogenides, a cell about twice as large moved formation energies and levels by 0.02 eV on average (under 1% of the mean energy or gap), though a shallow carrier's can move by 0.2. In that functional VASP repeated 49 formation energies to 0.02 eV on average (0.7% of their mean size), and 99 levels to under 0.01 eV (0.3% of the gap). In 59 cases from across this kind, a search with three times the starts found an HSE06 state that was over 0.1 eV lower (4% of a typical gap) at 10 of 195 charges, by up to 0.85 eV, though at none in a Mo or W dichalcogenide.", "definitions": "A defect counts as named while its guests stay near their sites and no other atom leaves its own by most of a bond. Other defects of the same atoms, such as swaps, weren't searched in full. Charge transition levels are thermodynamic, between the lowest shapes and spins found at each charge, and include the weakly screened energy of charging a sheet in vacuum. Of the band gaps, only the screened hybrid's and G₀W₀'s have that energy too, so a level just beyond another method's edge (a negative depth) can be inside a free sheet's gap. The screened hybrid's depths can be a few tenths of an eV too large, as its gap is mostly wider than G₀W₀'s and lacks spin–orbit coupling. A substrate or a dielectric would narrow the gap, and make donors and acceptors shallower. A carrier spreads over the cell if its mean weight on the outer half of the atoms is over 60% of that on all. A charge that is only such a carrier isn't counted, and a method that doesn't hold a charge has no value for its levels. A defect that is positive at mid-gap acts as a donor, and one that is negative as an acceptor, while a neutral one may still be a deep trap. There two charges are given where a level lies within 0.1 eV, and a neutral defect's spread carrier counts as given up. The screening length is 2π times the in-plane polarisability. One-electron levels are Kohn–Sham eigenvalues above that method's valence band, aligned by the far atoms with no charge correction. They're among the ten bands on either side of the last filled one, less those that spread over the cell. Without spin or spin–orbit coupling each holds two electrons. HSE06's solid reservoirs have r²SCAN+rVV10's cells, which are scaled to its own minimum unless they hold layers, chains or molecules. In a limit that is rich in one of the host's elements, the monolayer sets the other's, and no further compound is considered. A method in which the monolayer is unstable against its elements has no such limits. Heights count from the bent sheet, and nearest atoms are in Å from the defect's middle, with z along the normal. Moments are Hirshfeld's. A small v is a vacancy.", "notes": ["In HSE06 and r²SCAN+rVV10 neutral Mo_ad is metastable, since the same atoms are lower as another defect, which is described at the end. No barrier between them was calculated, and no other neutral value is of that form.", "In HSE06 the level to the charge +2 lies well inside the valence band, and isn't listed.", "In HSE06 the level to the charge -2 lies well inside the conduction band, and isn't listed.", "In the screened hybrid the charge -1 is stable over less than 0.15 eV, which is within the method's error."], "host_values": {"lattice_constants_Å": {"HSE06": [3.159], "r²SCAN+rVV10": [3.17], "rev-vdW-DF2": [3.173]}, "bonds_in_HSE06_Å": {"W–S": [2.4]}, "band_gap_eV": {"HSE06": 2.36, "screened hybrid": 2.93, "r²SCAN+rVV10": 1.97, "rev-vdW-DF2": 1.86, "r²SCAN+rVV10 with spin–orbit coupling": 1.71, "G₀W₀ from r²SCAN, on HSE06's structure": 2.7}, "valence_band_from_the_vacuum_eV": {"HSE06": -6.11, "screened hybrid": -6.43, "r²SCAN+rVV10": -5.95, "rev-vdW-DF2": -5.93, "r²SCAN+rVV10 with spin–orbit coupling": -5.72}, "static_screening_length_in_r²SCAN+rVV10_Å": 37.7, "formation_energy_eV_per_formula_unit": {"HSE06": -2.74, "r²SCAN+rVV10": -2.55, "rev-vdW-DF2": -2.49}}, "formation_energy_when_neutral_eV": {"caution": "Some of these results are doubtful; see the notes after them.", "from bcc Mo": {"HSE06": 4.91, "r²SCAN+rVV10": 5.17, "rev-vdW-DF2": 5.74}, "notes_on_the_results": {"caution": ["At the charge 0 the same atoms were 1.0 eV lower as another defect, in HSE06, which isn't counted."]}}, "energy_released_as_the_free_neutral_atom_joins_the_sheet_eV": {"HSE06": 0.36, "r²SCAN+rVV10": 0.82, "rev-vdW-DF2": 1.02}, "charge_with_the_Fermi_level_at_mid_gap": {"HSE06": "+1", "screened hybrid": "+1", "r²SCAN+rVV10": "+1", "rev-vdW-DF2": "+1"}, "charges_stable_within_the_gap": {"HSE06": [1, 0], "screened hybrid": [1, 0, -1]}, "charge_transition_levels": [{"transition": "(+1/0)", "caution": "Some of these results are doubtful; see the notes after them.", "from_the_vacuum_eV": {"HSE06": -4.67, "screened hybrid": -4.83, "r²SCAN+rVV10": -4.87, "rev-vdW-DF2": -4.87, "r²SCAN+rVV10 with spin–orbit coupling": -4.87}, "above_the_valence_band_eV": {"HSE06": 1.44, "screened hybrid": 1.6, "r²SCAN+rVV10": 1.09, "rev-vdW-DF2": 1.06, "r²SCAN+rVV10 with spin–orbit coupling": 0.85}, "below_the_conduction_band_eV": {"HSE06": 0.92, "screened hybrid": 1.32, "r²SCAN+rVV10": 0.89, "rev-vdW-DF2": 0.81, "r²SCAN+rVV10 with spin–orbit coupling": 0.86}, "notes_on_the_results": {"caution": ["At the charge 0 the same atoms were 1.0 eV lower as another defect, in HSE06, which isn't counted."]}}, {"transition": "(0/-1)", "caution": "Some of these results are doubtful; see the notes after them.", "from_the_vacuum_eV": {"HSE06": -3.4, "screened hybrid": -3.51, "r²SCAN+rVV10": -3.72, "rev-vdW-DF2": -4.37, "r²SCAN+rVV10 with spin–orbit coupling": -3.74}, "above_the_valence_band_eV": {"HSE06": 2.72, "screened hybrid": 2.92, "r²SCAN+rVV10": 2.23, "rev-vdW-DF2": 1.56, "r²SCAN+rVV10 with spin–orbit coupling": 1.98}, "below_the_conduction_band_eV": {"HSE06": -0.35, "screened hybrid": 0.0, "r²SCAN+rVV10": -0.26, "rev-vdW-DF2": 0.3, "r²SCAN+rVV10 with spin–orbit coupling": -0.27}, "notes_on_the_results": {"caution": ["At the charge -1 the carrier is lower when spread over the cell in HSE06, where a higher state that holds it is counted. At the charge 0 the same atoms were 1.0 eV lower as another defect, in HSE06, which isn't counted."]}}], "agreement_of_the_methods": "HSE06, r²SCAN+rVV10 and rev-vdW-DF2 agree on the sign of the formation energy from the elements, and span 0.83 eV, or 14% of the largest. HSE06, screened hybrid, r²SCAN+rVV10 and rev-vdW-DF2 agree on its charge at mid-gap. From the vacuum, the 4 functionals' (+1/0) levels span 0.20 eV, or 8% of HSE06's gap. From the vacuum, the 4 functionals' (0/-1) levels span 0.97 eV, or 41% of HSE06's gap.", "states": [{"charge": 1, "method": "HSE06", "net_spin_μB": 5, "structure": "One Mo lies 1.77 Å beyond the sheet's outer plane of atoms, in line with a site of W along the normal, with 3 S at 2.57 Å and 1 W at 3.30 Å.", "largest_moments_μB": ["Mo 4.30", "S 0.10", "S 0.10", "S 0.10"], "Bader_charges_e": ["Mo +0.85"], "one_electron_levels_in_the_gap_eV": {"HSE06": ["0.11 (×2): up, filled, 54% on Mo, 24% on W, 22% on S", "1.99: up, empty, 48% on Mo, 28% on S, 25% on W"], "r²SCAN+rVV10 with spin–orbit coupling": ["0.08 (×2): filled", "1.29: empty", "1.61 (×2): empty", "1.65: empty"]}, "charge_correction_eV": 0.96, "nearest_atoms": ["Mo 0.00 0.00 3.36", "S -1.63 -0.94 1.60", "S 1.63 -0.94 1.60", "S 0.00 1.88 1.60", "W 0.00 0.00 0.06"], "next_states_found": [{"higher_by_eV": {"HSE06": 0.15}, "net_spin_μB": 5, "structure": "One Mo lies 1.97 Å beyond the sheet's outer plane of atoms, in a hollow, with 3 S at 2.69 (×2) and 2.70 Å."}]}, {"charge": 0, "method": "HSE06", "net_spin_μB": 6, "structure": "One Mo lies 2.11 Å beyond the sheet's outer plane of atoms, in line with a site of W along the normal, with 3 S at 2.78 Å and 1 W at 3.67 Å.", "largest_moments_μB": ["Mo 5.04", "S 0.10", "S 0.10", "S 0.10", "W 0.10"], "Bader_charges_e": ["Mo +0.41"], "one_electron_levels_in_the_gap_eV": {"HSE06": ["0.04 (×2): up, filled, 46% on W, 33% on Mo, 22% on S", "0.19: up, filled, 78% on Mo, 11% on S, 11% on W", "0.62 (×2): up, filled, 75% on Mo, 14% on S, 10% on W", "1.77: up, filled, 50% on Mo, 27% on S, 22% on W"], "r²SCAN+rVV10 with spin–orbit coupling": ["0.27: filled", "0.60 (×2): filled", "1.30: filled"]}, "nearest_atoms": ["Mo 0.00 0.00 3.68", "S 0.00 1.83 1.59", "S 1.58 -0.92 1.59", "S -1.58 -0.92 1.59", "W 0.00 0.00 0.01"], "next_states_found": [{"higher_by_eV": {"HSE06": 0.01}, "net_spin_μB": 6, "structure": "One Mo lies 2.24 Å beyond the sheet's outer plane of atoms, in a hollow, with 3 S at 2.87 Å."}, {"higher_by_eV": {"HSE06": 0.27}, "net_spin_μB": 4, "structure": "One Mo lies 1.32 Å beyond the sheet's outer plane of atoms, in line with a site of W along the normal, with 3 S at 2.29 and 2.40 (×2) Å and 1 W at 2.86 Å. Of the host's atoms, these have drawn apart: S–W from 2.40 to 2.85 Å."}]}, {"charge": -1, "method": "HSE06", "net_spin_μB": 3, "structure": "One Mo lies 1.22 Å beyond the sheet's outer plane of atoms, in line with a site of W along the normal, with 3 S at 2.27 (×2) and 2.29 Å and 1 W at 2.71 Å.", "largest_moments_μB": ["Mo 2.26", "W 0.19", "S 0.08", "S 0.08", "S 0.08", "W 0.06", "W 0.06"], "Bader_charges_e": ["Mo +0.70"], "one_electron_levels_in_the_gap_eV": {"HSE06": ["0.37: up, filled, 56% on Mo, 25% on S, 19% on W", "0.50: up, filled, 54% on Mo, 27% on S, 20% on W", "1.00: up, filled, 37% on Mo, 36% on S, 28% on W", "1.25 (×2): up, filled, 40% on Mo, 32% on W, 28% on S", "1.56 (×2): down, filled, 36% on S, 35% on W, 30% on Mo"], "r²SCAN+rVV10 with spin–orbit coupling": ["0.29: filled", "0.43: filled", "0.79: filled", "0.98 (×2): filled", "1.16: filled", "1.20: filled", "1.69: empty"]}, "charge_correction_eV": 0.73, "nearest_atoms": ["Mo 0.00 0.00 2.86", "S 1.79 -0.88 1.76", "S -1.79 -0.88 1.76", "S 0.00 1.99 1.71", "W 0.00 0.09 0.15"], "next_states_found": [{"higher_by_eV": {"HSE06": 0.29}, "net_spin_μB": 1, "structure": "One Mo lies 0.02 Å beyond the sheet's outer plane of atoms, in a hollow, with 5 W at 2.28, 2.88 (×2) and 3.73 (×2) Å and 4 S at 2.29 (×2) and 2.58 (×2) Å. Of the host's atoms, these have drawn apart: S–W from 2.40 to 3.53 Å (×2). The sheet bends by 0.2 Å across the cell."}]}], "lowest_neutral_shapes_of_the_search": [{"method": "r²SCAN+rVV10, roughly, in the small cell", "above_the_lowest_eV": 0.0, "net_spin_μB": 6, "structure": "One Mo lies 1.92 Å beyond the sheet's outer plane of atoms, in line with a site of W along the normal, with 3 S at 2.65 (×2) and 2.66 Å and 1 W at 3.48 Å."}, {"method": "r²SCAN+rVV10, roughly, in the small cell", "above_the_lowest_eV": 0.05, "net_spin_μB": 6, "structure": "One Mo lies 2.10 Å beyond the sheet's outer plane of atoms, in a hollow, with 3 S at 2.77 Å."}, {"method": "r²SCAN+rVV10, roughly, in the small cell", "above_the_lowest_eV": 0.19, "net_spin_μB": 4, "structure": "One Mo lies 1.34 Å beyond the sheet's outer plane of atoms, in line with a site of W along the normal, with 3 S at 2.32 and 2.34 (×2) Å and 1 W at 2.87 Å."}, {"method": "r²SCAN+rVV10, roughly, in the small cell", "above_the_lowest_eV": 0.59, "net_spin_μB": 4, "structure": "One Mo lies 1.41 Å beyond the sheet's outer plane of atoms, in a hollow, with 3 S at 2.32 (×2) and 2.48 Å and 3 W at 3.34 and 3.54 (×2) Å."}], "the_same_neutral_atoms_as_another_defect": {"lower_by_eV": {"HSE06": 1.01, "r²SCAN+rVV10": 1.31}, "method": "HSE06", "net_spin_μB": 0, "structure": "One S lies 2.13 Å outwards and 0.43 Å sideways from a site of S, with 1 Mo at 2.11 Å. From it, that site's other neighbours are 3 W at 3.85 and 4.35 (×2) Å. One Mo lies 0.37 Å outwards and 0.73 Å sideways from a site of S, with 3 S at 2.11 and 2.49 (×2) Å and 4 W at 2.61 (×2), 3.05 and 3.47 Å."}, "run_times": ["r²SCAN+rVV10 single point in our DFT code (48 atoms): 13 s on 4 vCPUs (AMD EPYC).", "r²SCAN+rVV10 rough relaxations of the search, up to eight in turn, in our DFT code, 22 runs (49 atoms): 150 to 9,545 s each on 4 vCPUs (AMD EPYC, Intel Xeon).", "relaxations with a learned potential, and not DFT (49 atoms): 9 s on one shared H100.", "relaxations with the learned potential PET-MAD, and not DFT (49 atoms): 176 s on 16 vCPUs (AMD EPYC).", "r²SCAN+rVV10 single point in our DFT code, 7 runs (108 to 109 atoms): 21 to 143 s each on 16 vCPUs (AMD EPYC, Intel Xeon).", "r²SCAN+rVV10 relaxation in our DFT code, 15 runs (109 atoms): 59 to 440 s each on 16 vCPUs (AMD EPYC, Intel Xeon).", "HSE06 single point in our DFT code (108 atoms): 15 s on one H200.", "HSE06 relaxation in our DFT code, 15 runs (109 atoms): 10 to 28 s each on one H200.", "HSE06 relaxation in our DFT code, 5 runs (109 atoms): 171 to 1,028 s each on 16 vCPUs (AMD EPYC, Intel Xeon).", "r²SCAN+rVV10 search for a lower electronic state in our DFT code, 7 runs (109 atoms): 122 to 675 s each on 16 vCPUs (AMD EPYC, Intel Xeon).", "HSE06 search for a lower electronic state in our DFT code, 5 runs (109 atoms): 23 to 45 s each on one H200.", "screened hybrid single point in our DFT code (108 atoms): 20 s on one H200.", "screened hybrid single point with a search for a lower electronic state in our DFT code, 4 runs (109 atoms): 57 to 76 s each on one H200.", "rev-vdW-DF2 single point in our DFT code (108 atoms): 19 s on 16 vCPUs (AMD EPYC).", "rev-vdW-DF2 relaxation with a search for a lower electronic state in our DFT code, 5 runs (109 atoms): 60 to 167 s each on 16 vCPUs (AMD EPYC, Intel Xeon).", "r²SCAN+rVV10 spin–orbit single point in our DFT code (108 atoms): 9 s on one H200.", "r²SCAN+rVV10 spin–orbit single point with a search for a lower electronic state in our DFT code, 4 runs (109 atoms): 24 to 34 s each on one H200.", "HSE06 search for a lower electronic state in our DFT code, 2 runs (109 atoms): 27 to 51 s each on one H100.", "screened hybrid single point with a search for a lower electronic state in our DFT code (109 atoms): 47 s on one H100.", "r²SCAN+rVV10 spin–orbit single point with a search for a lower electronic state in our DFT code (109 atoms): 19 s on one H100."]}